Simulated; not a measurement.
{"material": "amorphous SiO₂/largely crystalline HfO₂ with an oxide layer of 75% Sn and 25% Ga", "family": "dipole layers between amorphous silica and largely crystalline hafnia", "design": {"dopant": "Sn", "codopant": "Ga", "share": 25}, "added_cations_1e14_per_cm2": {"Ga": 1.81, "Sn": 5.44}, "method": "Learned potentials made this structure. NEP89 quenched the two films, and PET-MAD relaxed them, and then, with every mass set to 25 u, melted the middle of the stack at 5000 K, held it at 3200 K for 4.5 ps, cooled it to 1400 K in 9 ps and then to 100 K, and relaxed it. r²SCAN at 500 eV (PAW, Γ point, dipole correction) then relaxed it for up to 12 steps, towards 0.12 eV/Å. Atoms tagged 0 stayed where the potentials put them, and those tagged 2 moved as one body. The undoped stacks' and crystalline oxides' values were calculated beforehand in the DFT code, with the same PAW files. A threshold shift is the vacuum step of a blank, which is the same stack with a layer of HfO₂, less this stack's.", "check_against_measurements": "This method missed its check: for six elements, differences between mean shifts were 0.32 V off, where 0.25 was allowed and predicting no change gives 0.44. That supports a large change's direction, and not its size. The other quantities are unchecked. No measured shift was compared for Ga. No measured shift was compared for Sn.", "limits": "There is no silicon channel, gate metal or fixed charge, and the layer was put at the interface by hand. The potentials have no explicit long-range electrostatics. PET-MAD's energies favour large dipoles more than r²SCAN's do, so it probably exaggerates differences between layers. The slab's free faces can set its gap. The melt's height is fixed by an assumed volume for each oxide, which the added thickness mostly repeats.", "note": "This is one small glass. Its step scatters from glass to glass by 0.6 to 1.2 V, depending on the layer, so only the mean of many is a prediction. A state's shares are as the DFT code divides it among the atoms, and another division would give other shares.", "zero_of_the_shifts": "The blank only adds HfO₂ to HfO₂, which should shift nothing, yet its vacuum step lies 0.26 ± 0.05 V from that of the stack with no layer, for an unknown cause. So the zero of these shifts is unsure by about that much, and those from the blank were mostly more negative than the measured ones.", "threshold_shift_of_all_cells_V": {"mean": 0.114, "standard_error": 0.069, "cells": 120, "mean_from_the_stack_with_no_layer": 0.375}, "r2SCAN": {"vacuum_step_hafnia_less_silica_eV": -1.358, "slab_gap_eV": 3.203, "highest_filled_state_shares": {"O": 0.96, "Si": 0.01, "Hf": 0.02, "Sn": 0.01, "Ga": 0.01}, "lowest_empty_state_shares": {"O": 0.55, "Si": 0.07, "Hf": 0.02, "Sn": 0.35, "Ga": 0.01}, "threshold_shift_V": -0.024, "largest_force_left_eV_per_angstrom": 0.102, "dopants": {"Ga": {"effective_coordination_number": 4.02, "oxygen_bond_angstrom": 1.873, "share_of_its_oxygens_on_Si": 0.22, "share_of_its_oxygens_on_Hf": 0.67}, "Sn": {"effective_coordination_number": 4.55, "oxygen_bond_angstrom": 2.001, "share_of_its_oxygens_on_Si": 0.4, "share_of_its_oxygens_on_Hf": 0.56}}, "Si_O_Si_bridges": 40, "oxygens_on_one_Si": 16, "O_O_bonds": 0}, "structure_from_the_learned_potentials": {"cell_angstrom": [10.5, 10.5, 29.0], "elements": "O O O O O O O O Si O Si O O O Si O Si O O Si O Si O O Si Si Si O O O Si O O O Si O Si O O O Si O O O O O O O O Si Si Si Si O Si O O O O Si O O Si O Si O Si O O O Si Si Hf O O Hf Hf O O O O Hf O O O O O Hf O Hf O O O O Hf O O Hf O Hf O Hf O O O O O O Hf O O O O Hf Hf Hf O Hf O O Hf O O O Hf O Hf O O O Hf Hf O O Hf O Hf O O O Hf O Hf O Sn O Sn O O O O O O Ga Sn Sn O Sn O O O O O Ga O O Sn", "tags": "00101010110110110010100000011110010101010110100010100010111100111010101121212222121221211112112121121212221122221211212211212212212211211112121111111111111111111111111", "positions_angstrom": [[5.346, 7.885, 5.428], [6.791, 5.822, 5.829], [5.747, 4.392, 11.135], [0.037, 2.566, 6.644], [8.332, 5.691, 13.368], [3.437, 4.273, 8.063], [9.775, 3.877, 12.098], [1.665, 0.792, 5.676], [1.806, 10.363, 12.362], [5.364, 1.955, 11.926], [1.586, 2.216, 6.438], [8.072, 5.229, 10.39], [1.638, 10.347, 9.422], [2.336, 8.826, 7.175], [5.668, 2.813, 10.62], [1.666, 2.625, 9.922], [7.77, 0.373, 6.277], [4.191, 5.452, 5.805], [0.779, 0.867, 11.599], [1.474, 7.513, 7.651], [8.021, 6.95, 16.102], [8.383, 5.905, 6.098], [7.542, 0.557, 7.873], [5.347, 9.317, 7.625], [9.937, 8.491, 5.888], [5.214, 8.133, 8.739], [2.143, 9.734, 5.814], [4.694, 0.177, 16.944], [3.208, 6.376, 15.106], [3.885, 8.586, 9.621], [8.062, 0.919, 9.423], [5.153, 6.782, 7.824], [8.458, 3.424, 7.964], [7.872, 10.107, 10.417], [2.932, 2.97, 8.878], [10.231, 2.103, 14.428], [5.375, 6.476, 6.227], [3.305, 0.442, 12.39], [8.534, 5.994, 7.724], [1.94, 8.932, 11.544], [9.028, 3.075, 6.466], [4.053, 3.436, 14.869], [10.102, 4.649, 9.401], [8.937, 9.77, 5.978], [10.357, 6.416, 11.383], [9.098, 7.178, 5.352], [3.725, 9.862, 5.372], [1.899, 6.135, 6.871], [5.638, 9.828, 11.719], [8.52, 4.809, 8.834], [6.834, 8.99, 11.037], [2.922, 4.879, 6.632], [5.168, 9.394, 5.996], [10.449, 7.977, 7.343], [4.912, 0.545, 12.547], [0.84, 8.941, 5.109], [6.43, 8.072, 9.741], [9.712, 1.242, 9.478], [7.054, 2.149, 9.948], [0.798, 1.182, 10.017], [6.382, 10.398, 5.563], [2.355, 1.893, 7.825], [2.295, 8.901, 9.94], [4.366, 2.638, 9.626], [4.667, 7.008, 14.887], [8.192, 1.866, 5.769], [7.728, 5.439, 16.563], [2.261, 3.598, 5.841], [1.613, 7.57, 9.257], [8.988, 4.465, 5.614], [0.632, 0.849, 14.902], [9.766, 4.969, 10.953], [4.001, 2.333, 23.465], [2.059, 1.249, 15.535], [2.712, 4.086, 23.836], [5.731, 7.477, 18.362], [1.336, 4.085, 22.366], [0.213, 9.336, 22.069], [7.993, 5.828, 21.875], [7.988, 9.33, 21.874], [7.269, 5.714, 18.19], [3.998, 9.333, 23.466], [8.896, 4.437, 16.089], [5.466, 5.834, 22.068], [5.152, 7.583, 23.887], [9.374, 3.915, 19.985], [2.739, 9.334, 21.883], [5.618, 4.028, 18.578], [9.508, 2.276, 18.056], [0.236, 3.855, 18.394], [6.872, 4.097, 20.202], [7.957, 7.582, 23.827], [9.547, 8.578, 14.001], [4.139, 0.592, 19.588], [1.335, 7.586, 22.367], [9.414, 7.601, 20.049], [2.707, 0.584, 23.837], [2.836, 9.5, 19.822], [1.988, 6.312, 18.026], [4.003, 5.833, 23.464], [0.339, 7.573, 16.439], [6.587, 4.085, 22.361], [1.462, 9.465, 18.356], [10.398, 7.586, 23.891], [5.154, 4.084, 23.888], [2.709, 7.586, 23.839], [9.959, 5.748, 18.381], [1.615, 4.146, 19.948], [9.246, 9.333, 23.458], [2.743, 5.837, 21.882], [0.216, 2.336, 22.069], [5.462, 9.336, 22.071], [6.593, 9.343, 18.386], [9.248, 2.334, 23.459], [9.021, 8.724, 15.918], [9.182, 3.783, 14.101], [5.149, 0.585, 23.89], [2.947, 2.322, 19.726], [7.956, 0.586, 23.823], [10.396, 0.584, 23.887], [0.371, 7.624, 18.55], [4.034, 2.846, 17.918], [7.959, 4.087, 23.836], [6.874, 7.433, 20.15], [6.579, 0.585, 22.358], [7.99, 2.342, 21.875], [8.135, 9.285, 19.75], [0.219, 5.836, 22.074], [10.401, 4.083, 23.889], [1.681, 0.672, 20.327], [1.333, 0.585, 22.365], [9.248, 5.832, 23.461], [9.387, 0.458, 19.77], [4.134, 7.964, 19.451], [6.582, 7.585, 22.357], [4.15, 4.016, 20.079], [3.049, 5.873, 19.683], [6.899, 0.537, 20.269], [10.32, 0.057, 16.114], [2.741, 2.331, 21.884], [8.464, 5.772, 19.865], [5.464, 2.336, 22.07], [8.173, 2.202, 19.726], [1.68, 7.572, 20.238], [2.933, 2.758, 16.293], [5.347, 0.665, 14.072], [0.133, 0.51, 18.126], [7.286, 7.744, 12.018], [6.632, 2.192, 18.356], [4.609, 5.767, 18.381], [7.417, 9.743, 15.657], [6.287, 4.607, 16.377], [7.243, 3.446, 13.868], [5.678, 0.538, 18.474], [6.748, 5.774, 12.185], [9.905, 6.908, 13.213], [4.686, 8.438, 14.136], [5.495, 9.767, 15.415], [5.524, 5.864, 13.944], [1.564, 2.076, 18.171], [0.349, 5.532, 14.319], [1.113, 10.236, 13.807], [1.435, 4.133, 16.59], [5.735, 3.98, 14.705], [9.358, 9.092, 18.01], [5.308, 7.514, 16.347], [1.486, 6.039, 15.948]]}, "structure_after_r2SCAN": {"cell_angstrom": [10.5, 10.5, 29.0], "elements": "O O O O O O O O Si O Si O O O Si O Si O O Si O Si O O Si Si Si O O O Si O O O Si O Si O O O Si O O O O O O O O Si Si Si Si O Si O O O O Si O O Si O Si O Si O O O Si Si Hf O O Hf Hf O O O O Hf O O O O O Hf O Hf O O O O Hf O O Hf O Hf O Hf O O O O O O Hf O O O O Hf Hf Hf O Hf O O Hf O O O Hf O Hf O O O Hf Hf O O Hf O Hf O O O Hf O Hf O Sn O Sn O O O O O O Ga Sn Sn O Sn O O O O O Ga O O Sn", "tags": "00101010110110110010100000011110010101010110100010100010111100111010101121212222121221211112112121121212221122221211212211212212212211211112121111111111111111111111111", "positions_angstrom": [[5.346, 7.885, 5.428], [6.791, 5.822, 5.829], [5.823, 4.293, 11.148], [0.037, 2.566, 6.644], [8.474, 5.442, 13.302], [3.437, 4.273, 8.063], [9.893, 3.628, 11.957], [1.665, 0.792, 5.676], [1.853, 10.242, 12.33], [5.362, 1.859, 11.938], [1.586, 2.216, 6.438], [8.147, 5.159, 10.411], [1.652, 10.328, 9.408], [2.336, 8.826, 7.175], [5.675, 2.732, 10.633], [1.669, 2.607, 9.928], [7.77, 0.373, 6.277], [4.191, 5.452, 5.805], [0.85, 0.8, 11.609], [1.474, 7.513, 7.651], [8.177, 6.598, 16.128], [8.383, 5.905, 6.098], [7.542, 0.557, 7.873], [5.347, 9.317, 7.625], [9.937, 8.491, 5.888], [5.214, 8.133, 8.739], [2.143, 9.734, 5.814], [4.963, -0.237, 16.868], [3.364, 6.056, 14.996], [3.897, 8.575, 9.607], [8.076, 0.861, 9.43], [5.153, 6.782, 7.824], [8.458, 3.424, 7.964], [7.905, 10.026, 10.396], [2.932, 2.97, 8.878], [10.397, 1.787, 14.442], [5.375, 6.476, 6.227], [3.348, 0.321, 12.421], [8.534, 5.994, 7.724], [1.976, 8.845, 11.491], [9.028, 3.075, 6.466], [4.242, 3.101, 14.793], [10.133, 4.616, 9.314], [8.937, 9.77, 5.978], [10.53, 6.196, 11.381], [9.098, 7.178, 5.352], [3.725, 9.862, 5.372], [1.899, 6.135, 6.871], [5.666, 9.729, 11.672], [8.52, 4.809, 8.834], [6.879, 8.897, 11.017], [2.922, 4.879, 6.632], [5.168, 9.394, 5.996], [10.449, 7.977, 7.343], [4.957, 0.422, 12.536], [0.84, 8.941, 5.109], [6.447, 8.012, 9.715], [9.724, 1.2, 9.505], [7.055, 2.064, 9.965], [0.814, 1.153, 10.032], [6.382, 10.398, 5.563], [2.355, 1.893, 7.825], [2.311, 8.877, 9.901], [4.359, 2.619, 9.641], [4.833, 6.673, 14.83], [8.192, 1.866, 5.769], [7.946, 5.036, 16.468], [2.261, 3.598, 5.841], [1.624, 7.542, 9.246], [8.988, 4.465, 5.614], [0.778, 0.524, 14.905], [9.88, 4.8, 10.892], [4.39, 1.838, 23.385], [2.251, 0.847, 15.481], [3.101, 3.591, 23.755], [6.054, 7.006, 18.245], [1.725, 3.59, 22.285], [0.603, 8.84, 21.988], [8.382, 5.333, 21.794], [8.377, 8.835, 21.794], [7.567, 5.192, 18.117], [4.387, 8.838, 23.385], [9.121, 4.096, 15.93], [5.856, 5.339, 21.987], [5.541, 7.088, 23.806], [9.735, 3.443, 19.947], [3.129, 8.838, 21.802], [5.945, 3.556, 18.497], [9.833, 1.83, 18.005], [0.574, 3.39, 18.371], [7.237, 3.602, 20.113], [8.347, 7.087, 23.746], [9.757, 8.214, 14.009], [4.484, 0.109, 19.498], [1.724, 7.091, 22.286], [9.76, 7.118, 19.979], [3.096, 0.088, 23.756], [3.182, 9.01, 19.735], [2.295, 5.84, 17.935], [4.393, 5.338, 23.383], [0.558, 7.106, 16.366], [6.976, 3.59, 22.28], [1.783, 8.99, 18.272], [10.788, 7.091, 23.81], [5.543, 3.589, 23.807], [3.099, 7.091, 23.758], [10.272, 5.263, 18.3], [1.988, 3.666, 19.881], [9.636, 8.838, 23.377], [3.133, 5.342, 21.801], [0.605, 1.84, 21.989], [5.852, 8.84, 21.99], [6.914, 8.874, 18.295], [9.637, 1.839, 23.378], [9.215, 8.344, 15.907], [9.352, 3.427, 13.971], [5.539, 0.09, 23.809], [3.313, 1.838, 19.651], [8.346, 0.091, 23.742], [10.786, 0.089, 23.806], [0.684, 7.154, 18.476], [4.33, 2.418, 17.815], [8.348, 3.592, 23.755], [7.224, 6.951, 20.049], [6.969, 0.09, 22.277], [8.379, 1.847, 21.794], [8.456, 8.803, 19.679], [0.608, 5.341, 21.994], [10.79, 3.588, 23.808], [2.035, 0.184, 20.239], [1.722, 0.09, 22.284], [9.637, 5.337, 23.38], [9.729, -0.014, 19.706], [4.482, 7.499, 19.357], [6.971, 7.09, 22.276], [4.524, 3.515, 20.009], [3.379, 5.402, 19.592], [7.254, 0.055, 20.188], [10.524, -0.321, 16.113], [3.131, 1.836, 21.803], [8.798, 5.291, 19.777], [5.853, 1.84, 21.989], [8.502, 1.742, 19.648], [2.033, 7.089, 20.149], [3.205, 2.312, 16.215], [5.462, 0.423, 14.05], [0.478, 0.059, 18.096], [7.327, 7.643, 11.992], [6.943, 1.714, 18.278], [4.933, 5.298, 18.32], [7.642, 9.395, 15.539], [6.51, 4.214, 16.267], [7.44, 3.064, 13.777], [6.008, 0.061, 18.369], [6.876, 5.674, 12.15], [10.144, 6.546, 13.248], [4.884, 8.098, 14.062], [5.726, 9.435, 15.285], [5.704, 5.549, 13.891], [1.893, 1.606, 18.119], [0.57, 5.1, 14.237], [1.154, 9.966, 13.739], [1.7, 3.673, 16.517], [5.932, 3.62, 14.586], [9.665, 8.624, 17.966], [5.481, 7.125, 16.284], [1.707, 5.573, 15.879]]}, "run_times": ["melt and quench of 2 cells with the learned potential PET-MAD, 64 runs (167 atoms): 2,105 to 6,058 s each on 4 vCPUs (AMD EPYC, Intel Xeon).", "r²SCAN relaxation, 128 runs (167 atoms): 113 to 1,350 s each on 16 vCPUs (AMD EPYC, Intel Xeon).", "HSE06 single point, 4 runs (167 atoms): 551 to 1,048 s each on 16 vCPUs (Intel Xeon)."]}